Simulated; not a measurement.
{"formula": "Tm2OS2", "space_group": "P2_1/c", "property": "phonon spectrum", "method": {"name": "harmonic phonons by finite displacements in r²SCAN", "program": "Our DFT code for the forces and phonopy 4.13 for the interpolation, with our own scripts for the force constants and sums", "known_error": "In our tests of r²SCAN on insulators without moments, the highest optical frequency at Γ, without any longitudinal shift, was typically 1.3% from the measured one (91 crystals) and the entropy at 298 K 1.2% (62), with nine in ten within about 6 and 4%, but one soft polar mode was 30% too low."}, "notes": ["The force constants are from frozen waves at 8 distinct wavevectors, on a superlattice that is at least 13 Å across.", "The LO–TO splitting is from Born charges and ε∞ found by perturbation theory in our DFT code with r²SCAN.", "The sums over the modes are given whether or not the crystal survives to each temperature, and leave out anharmonicity and thermal expansion.", "The sums also lack the part of the 4f electrons that are held in the core.", "An instability between the calculated wavevectors could be missed, as could a weak one to a uniform strain.", "The Debye temperature is that of a Debye spectrum with the same mean frequency, and can lie far from the usual one, which rests on the sound waves.", "The dispersion's lines are in the reciprocal axes of the conventional cell, and run from Γ up to the wave that doubles the primitive cell. A point with * is interpolated, which is least sure for the lowest branches, and can make a real mode imaginary. At ζ = 0 the longitudinal modes have their shift for that direction.", "Wavevectors q are in the reciprocal axes of the conventional cell.", "Our tests of these vibrations against measurement had no crystal with a partly filled 4f shell in the core.", "The remaining notes are on the crystal's structure and ground state.", "Tm is calculated as trivalent, with its 4f electrons held in the core, so their moment and levels are left out. Its PAW file is pslibrary's, regenerated with an added f projector that was set by agreement with VASP.", "Tm's empty 4f level may really lie below the conduction band, and narrow the gap.", "The gap in r²SCAN is usually too narrow, unless a real 4f level lies inside it."], "values": {"has_imaginary_modes": false, "highest_frequency_cm-1": 543, "optical_frequencies_at_gamma_cm-1": [66, 67, 79, 79, 82, 94, 96, 101, 104, 107, 114, 119, 120, 125, 131, 141, 143, 152, 156, 158, 174, 181, 186, 193, 196, 196, 207, 208, 214, 225, 226, 229, 238, 245, 248, 248, 249, 270, 278, 288, 291, 291, 298, 314, 323, 398, 406, 406, 412, 432, 440, 440, 448, 480, 482, 497, 543], "frequencies_at_zone_boundary_cm-1": {"q = (1/2, 0, 0)": [48, 48, 50, 60, 69, 73, 80, 88, 95, 98, 98, 99, 103, 109, 110, 110, 132, 136, 137, 141, 156, 158, 162, 170, 178, 186, 187, 192, 205, 211, 212, 222, 222, 227, 232, 243, 251, 254, 264, 270, 277, 277, 288, 288, 297, 303, 320, 322, 397, 404, 407, 414, 433, 440, 440, 470, 482, 499, 508, 542], "q = (0, 0, 1/2)": [52, 52, 57, 57, 77, 77, 90, 90, 95, 95, 99, 99, 107, 107, 121, 121, 125, 125, 137, 137, 145, 145, 182, 182, 188, 188, 192, 192, 207, 207, 215, 215, 226, 226, 241, 241, 245, 245, 264, 264, 277, 277, 284, 284, 306, 306, 312, 312, 407, 407, 408, 408, 436, 436, 457, 457, 488, 488, 528, 528], "q = (1/2, 0, 1/2)": [57, 57, 64, 64, 74, 74, 83, 83, 98, 98, 101, 101, 113, 113, 120, 120, 129, 129, 133, 133, 142, 142, 169, 169, 189, 189, 195, 195, 206, 206, 216, 216, 232, 232, 237, 237, 254, 254, 268, 268, 271, 271, 279, 279, 300, 300, 320, 320, 407, 407, 409, 409, 428, 428, 461, 461, 485, 485, 528, 528], "q = (1/2, 1/2, 0)": [59, 59, 67, 67, 72, 72, 89, 89, 92, 92, 101, 101, 107, 107, 119, 119, 133, 133, 136, 136, 139, 139, 167, 167, 180, 180, 192, 192, 209, 209, 211, 211, 224, 224, 227, 227, 260, 260, 271, 271, 276, 276, 288, 288, 303, 303, 327, 327, 405, 405, 414, 414, 434, 434, 459, 459, 476, 476, 532, 532], "q = (0, 1/2, 0)": [60, 60, 61, 61, 79, 79, 82, 82, 94, 94, 104, 104, 107, 107, 118, 118, 125, 125, 137, 137, 143, 143, 164, 164, 181, 181, 196, 196, 204, 204, 217, 217, 223, 223, 232, 232, 255, 255, 274, 274, 275, 275, 293, 293, 297, 297, 325, 325, 405, 405, 416, 416, 432, 432, 459, 459, 482, 482, 531, 531], "q = (1/2, 1/2, 1/2)": [61, 61, 68, 68, 74, 74, 89, 89, 95, 95, 98, 98, 113, 113, 114, 114, 132, 132, 133, 133, 158, 158, 164, 164, 185, 185, 187, 187, 207, 207, 215, 215, 229, 229, 238, 238, 259, 259, 268, 268, 269, 269, 290, 290, 307, 307, 310, 310, 402, 402, 408, 408, 437, 437, 446, 446, 502, 502, 527, 527], "q = (0, 1/2, 1/2)": [64, 64, 69, 69, 71, 71, 91, 91, 97, 97, 97, 97, 105, 105, 109, 109, 134, 134, 136, 136, 160, 160, 166, 166, 182, 182, 188, 188, 204, 204, 216, 216, 228, 228, 234, 234, 264, 264, 272, 272, 275, 275, 285, 285, 300, 300, 313, 313, 402, 402, 408, 408, 438, 438, 447, 447, 504, 504, 526, 526]}, "dispersion_cm-1": {"(ζ, 0, 0)": {"ζ = 0": [0, 0, 0, 66, 67, 79, 79, 84, 94, 96, 101, 104, 107, 114, 119, 120, 125, 131, 142, 143, 152, 158, 161, 174, 181, 186, 196, 196, 206, 207, 208, 225, 226, 229, 238, 245, 247, 248, 249, 270, 277, 278, 291, 291, 298, 302, 314, 323, 398, 406, 406, 414, 432, 440, 441, 474, 482, 497, 509, 543], "ζ = 1/4*": [25, 29, 45, 65, 65, 71, 84, 87, 90, 95, 100, 104, 107, 109, 111, 117, 134, 137, 140, 142, 145, 162, 164, 169, 181, 185, 191, 194, 206, 208, 213, 223, 224, 226, 237, 242, 248, 252, 257, 271, 277, 277, 290, 290, 297, 303, 317, 323, 397, 405, 406, 414, 433, 440, 441, 472, 482, 498, 509, 543], "ζ = 1/2": [48, 48, 50, 60, 69, 73, 80, 88, 95, 98, 98, 99, 103, 109, 110, 110, 132, 136, 137, 141, 156, 158, 162, 170, 178, 186, 187, 192, 205, 211, 212, 222, 222, 227, 232, 243, 251, 254, 264, 270, 277, 277, 288, 288, 297, 303, 320, 322, 397, 404, 407, 414, 433, 440, 440, 470, 482, 499, 508, 542]}, "(0, ζ, 0)": {"ζ = 0": [0, 0, 0, 67, 67, 79, 79, 82, 94, 96, 101, 105, 107, 114, 119, 120, 125, 131, 141, 143, 152, 156, 158, 173, 181, 186, 193, 196, 196, 208, 214, 216, 226, 229, 238, 244, 248, 248, 249, 270, 278, 288, 290, 291, 291, 298, 323, 327, 406, 406, 412, 416, 432, 441, 448, 467, 480, 497, 500, 543], "ζ = 1/4*": [33, 34, 57, 69, 77, 79, 81, 81, 87, 95, 96, 98, 106, 113, 120, 121, 129, 132, 136, 139, 146, 154, 165, 168, 178, 186, 186, 198, 200, 208, 215, 220, 223, 226, 232, 235, 248, 258, 259, 271, 277, 285, 289, 293, 293, 299, 324, 326, 405, 406, 413, 421, 427, 441, 448, 472, 480, 482, 517, 540], "ζ = 1/2": [60, 60, 61, 61, 79, 79, 82, 82, 94, 94, 104, 104, 107, 107, 118, 118, 125, 125, 137, 137, 143, 143, 164, 164, 181, 181, 196, 196, 204, 204, 217, 217, 223, 223, 232, 232, 255, 255, 274, 274, 275, 275, 293, 293, 297, 297, 325, 325, 405, 405, 416, 416, 432, 432, 459, 459, 482, 482, 531, 531]}, "(0, 0, ζ)": {"ζ = 0": [0, 0, 0, 66, 67, 79, 79, 83, 94, 96, 101, 104, 107, 114, 119, 120, 126, 131, 143, 147, 152, 158, 172, 181, 181, 186, 195, 196, 196, 207, 208, 218, 225, 226, 229, 243, 245, 248, 249, 270, 278, 284, 291, 291, 298, 298, 314, 323, 398, 406, 406, 432, 437, 440, 441, 465, 482, 497, 499, 543], "ζ = 1/4*": [29, 33, 55, 64, 68, 79, 79, 90, 91, 97, 98, 104, 108, 113, 116, 118, 126, 126, 140, 145, 147, 155, 176, 180, 182, 184, 194, 200, 205, 206, 210, 220, 221, 228, 238, 242, 243, 246, 250, 270, 280, 285, 285, 286, 300, 303, 312, 320, 400, 406, 407, 419, 433, 445, 450, 457, 484, 494, 511, 539], "ζ = 1/2": [52, 52, 57, 57, 77, 77, 90, 90, 95, 95, 99, 99, 107, 107, 121, 121, 125, 125, 137, 137, 145, 145, 182, 182, 188, 188, 192, 192, 207, 207, 215, 215, 226, 226, 241, 241, 245, 245, 264, 264, 277, 277, 284, 284, 306, 306, 312, 312, 407, 407, 408, 408, 436, 436, 457, 457, 488, 488, 528, 528]}}, "density_of_states": {"bin_width_cm-1": 40, "percent_of_modes": [1, 9, 16, 10, 10, 13, 10, 9, 2, 0, 10, 4, 4, 3]}, "mean_frequency_cm-1": 232, "mean_frequency_by_element_cm-1": {"Tm": 120, "O": 435, "S": 243}, "debye_temperature_of_the_mean_frequency_K": 445, "widest_gap_cm-1": 70, "branch_groups": [{"branches": 48, "range_cm-1": [0, 327], "kinetic_energy_percent": {"Tm": 49, "S": 49}}, {"branches": 12, "range_cm-1": [397, 543], "kinetic_energy_percent": {"O": 92}}], "zero_point_energy_meV_per_atom": 43.2, "vibrational_free_energy_meV_per_atom": {"50 K": 43, "100 K": 40, "200 K": 25, "298 K": 0, "600 K": -117, "1000 K": -329}, "vibrational_entropy_J_per_K_mol_atoms": {"50 K": 2.8, "100 K": 8.9, "200 K": 20.0, "298 K": 28.3, "600 K": 44.6, "1000 K": 57.0}, "isochoric_heat_capacity_J_per_K_mol_atoms": {"50 K": 5.5, "100 K": 12.4, "200 K": 19.4, "298 K": 22.0, "600 K": 24.1, "1000 K": 24.6}, "isochoric_specific_heat_at_298_K_J_per_g_K": 0.263, "mean_on_site_force_constant_N_per_m": {"Tm": 179, "O": 185, "S": 120}, "rms_displacement_along_one_axis_at_298_K_Å": {"Tm": 0.074, "O": 0.076, "S": 0.082}, "rms_displacement_along_one_axis_at_0_K_Å": {"Tm": 0.032, "O": 0.052, "S": 0.049}, "rms_displacement_by_axis_at_298_K_Å": {"Tm": {"a": 0.075, "b": 0.072, "c": 0.074}, "O": {"a": 0.076, "b": 0.075, "c": 0.076}, "S": {"a": 0.082, "b": 0.079, "c": 0.083}}}, "structure": {"cell": {"a": 8.144, "b": 6.757, "c": 6.757, "beta": 99.61}, "sites": [["Tm", "4e", 0.0748, 0.1462, 0.3248], ["Tm", "4e", 0.3605, 0.5532, 0.2502], ["O", "4e", 0.1162, 0.0869, 0.65], ["S", "4e", 0.1813, 0.6309, 0.5802], ["S", "4e", 0.4246, 0.2226, 0.4693]], "relaxed_in": "r²SCAN", "starting_structure": "a calculated one from the Materials Project"}, "ground_state": {"method": "r²SCAN", "program": "our DFT code", "energy_above_hull_meV_per_atom": 19, "magnetic_order_without_4f_moments": "none"}, "notes_on_the_results": {"notes": ["The optical frequencies at Γ are without the shift of the longitudinal modes, which takes none above the highest.", "The zone's boundary is listed only where a wave doubles the cell. The softest mode there has 85% of its kinetic energy on Tm and 14% on S, and moves the atoms mostly along c."]}, "run_times": {"this_property": ["Our DFT code, r²SCAN single point (20 atoms, 48 k-points): 28 s on 4 vCPUs (AMD EPYC).", "Our DFT code, r²SCAN single point, 138 runs: from 9 s (20 atoms, 48 k-points) to 41 s (40 atoms, 24 k-points) on 16 vCPUs, summing to 57 min.", "Our DFT code, r²SCAN DFPT permittivity and Born charges with their ground state (20 atoms, 30 k-points, 96-point k-mesh for the field's response in a reduced basis): 3.2 min on 16 vCPUs (AMD EPYC).", "phonopy, phonon spectrum and thermal properties from given force constants (20 atoms): 5 s on 4 vCPUs (AMD EPYC).", "phonopy, phonon density of states from given force constants (20 atoms): 3 s on 4 vCPUs (AMD EPYC).", "phonopy, phonon dispersion from given force constants (20 atoms): 2 s on 4 vCPUs (AMD EPYC).", "Together these used 16 vCPU-hours."]}}